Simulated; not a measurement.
{"formula": "C6H9BrN2O6P2", "space_group": "P-1", "property": "refractive index and optical absorption", "method": {"name": "r²SCAN+rVV10 by independent particles, moved to HSE06's gap, without excitons, local fields, phonons or spin–orbit coupling", "program": "dft", "known_error": "In our tests on three crystals of molecules or rare-gas atoms the refractive index was 6 to 9% too high, partly because their relaxed cells are denser than the measured ones."}, "notes": ["Local fields, which are strong in a molecule or a molecular ion, would lower the index most along its bonds, and can halve the birefringence, though they hardly changed a carbonate's.", "The onsets rest on HSE06's gap, which is too narrow in such crystals, and leave out excitons, which lower a real edge and so take back much of that error, or reverse it. In our two tests, that gap lay 0.3 and 0.4 eV above the measured edge of absorption.", "Coordinates of k are in the reciprocal axes of the conventional cell.", "The remaining notes are on the crystal's structure and ground state.", "In a crystal of molecules, the gap in r²SCAN+rVV10 was typically 35 to 45% narrower than by G₀W₀ in our tests."], "caution": "Some of these results are doubtful; see the notes after them.", "structure": {"cell": {"a": 7.154, "b": 8.606, "c": 10.332, "alpha": 102.9, "beta": 99.32, "gamma": 111.23}, "sites": [["C", "2i", 0.1469, 0.4027, 0.1972], ["C", "2i", 0.1921, 0.7121, 0.289], ["C", "2i", 0.1971, 0.7208, 0.4274], ["C", "2i", 0.2306, 0.8763, 0.5203], ["C", "2i", 0.2463, 0.0123, 0.3422], ["C", "2i", 0.2549, 0.0243, 0.4774], ["H", "2i", 0.1744, 0.594, 0.0942], ["H", "2i", 0.183, 1.013, 0.9289], ["H", "2i", 0.1759, 0.6067, 0.4609], ["H", "2i", 0.2148, 0.4105, 0.3027], ["H", "2i", 0.2163, 0.852, 0.1516], ["H", "2i", 0.2376, 0.8847, 0.6272], ["H", "2i", 0.262, 0.1169, 0.2974], ["H", "2i", 0.3266, 0.6196, 0.7795], ["H", "2i", 0.3277, 0.4353, 0.9138], ["P", "2i", 0.1317, 0.7418, 0.854], ["P", "2i", 0.2959, 0.3251, 0.0886], ["O", "2i", 0.1542, 0.9213, 0.8358], ["O", "2i", 0.2153, 0.6572, 0.7395], ["O", "2i", 0.2289, 0.7485, 0.995], ["O", "2i", 0.2194, 0.357, 0.9496], ["O", "2i", 0.2346, 0.1346, 0.0712], ["O", "2i", 0.4754, 0.5538, 0.8447], ["N", "2i", 0.1705, 0.5739, 0.1879], ["N", "2i", 0.2169, 0.8599, 0.2535], ["Br", "2i", 0.3098, 0.2394, 0.6059]], "relaxed_in": "r²SCAN+rVV10", "starting_structure": "a measured one from the Crystallography Open Database"}, "values": {"refractive_index_at_long_wavelengths": 1.72, "electronic_permittivity": 2.96, "refractive_index_at_589_nm": 1.76, "refractive_index_at_589_nm_by_polarisation": {"nearly perpendicular to the bc plane": 1.57, "at 23° from c": 1.74, "at 37° from b": 1.95}, "birefringence_at_long_wavelengths": 0.327, "birefringence_at_589_nm": 0.381, "abbe_number": 22, "onset_of_direct_absorption_at_1_per_μm_eV": 3.75, "onset_above_band_gap_eV": 0.04, "onset_of_direct_absorption_at_10_per_μm_eV": 3.79, "direct_absorption_at_589_nm_per_μm": 0, "efficiency_of_an_ideal_solar_cell_0.5_μm_thick_by_direct_absorption_percent": 0.4}, "ground_state": {"method": "r²SCAN+rVV10", "program": "dft", "energy_above_hull_meV_per_atom": 213, "magnetic_order": "none"}, "notes_on_the_results": {"notes": ["Every transition is moved up by 0.82 eV, which makes the least direct gap 3.75 eV, as in HSE06. The band gap in HSE06 is 3.70 eV, and without phonons nothing is absorbed between the two.", "The transition across r²SCAN+rVV10's least direct gap, at a point near k = (0.11, 0.48, −0.32), is weak: its Kane energy 2|p|²/m is 0.15 eV, as a mean over polarisations. The first transition at that point whose mean Kane energy is 1 eV or more lies 1.16 eV higher. But absorption is strong just above that gap, so the transition across the least direct gap doesn't describe the edge.", "Some polarisation reaches 1 per μm at 3.75 eV, but from 4.32 to 4.84 eV none does, and only at 4.98 eV do they all. The first polarisation lies perpendicular to the ac plane and the last at 54° from c, 49° apart. In between, the strongest absorption falls back to 0.00 per μm, at 4.45 eV.", "Up to 11 eV, the mean ε₂, smoothed by 0.1 eV, has 5 peaks, of which the lowest in energy and the most prominent are 1.6 at 3.9 eV, 3.5 at 5.0 eV, 1.6 at 7.8 eV and 3.6 at 10.2 eV.", "A weaker band lies below the main absorption, and the onset at 1 per μm may be either's."]}, "run_times": {"this_property": ["HSE06 single point with band energies (52 atoms, 24 k-points, bands at 5 k-points): 56 s on 32 vCPUs (Intel Xeon).", "r²SCAN+rVV10 single point with independent-particle optics (52 atoms, 40 k-points, 227 bands, k·p interpolation between the k-points): 87 s on 16 vCPUs (Intel Xeon).", "r²SCAN+rVV10 single point with independent-particle optics (52 atoms, 40 k-points, 1 k-point for the optics, 75 empty bands): 40 s on 16 vCPUs (Intel Xeon).", "Together these used 64 vCPU-minutes."]}}